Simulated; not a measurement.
{"formula": "Ca3AgHf3F20", "space_group": "P6_3/m", "property": "refractive index and optical absorption", "method": {"name": "r²SCAN by independent particles, moved to HSE06's gap, without excitons, local fields, phonons or spin–orbit coupling", "program": "dft", "known_error": "We have no test on magnets, and in our tests on 54 other crystals with direct gaps over 1.2 eV, it missed the refractive index measured below the gap by 3% on average."}, "notes": ["The onsets share the error of HSE06's gap. We have no test on such magnets, and in our tests on 44 magnetic insulators of 3d metals HSE06 missed the measured gap by 0.7 eV on average.", "The remaining notes are on the crystal's structure and ground state.", "r²SCAN can choose the wrong magnetic order, or give one to a crystal that really has none."], "caution": "Some of these results are doubtful; see the notes after them.", "values": {"refractive_index_at_long_wavelengths": 1.58, "electronic_permittivity": 2.53, "refractive_index_at_589_nm": 1.69, "refractive_index_at_589_nm_by_polarisation": {"across c": 1.48, "along c": 2.11}, "birefringence_at_long_wavelengths": 0.333, "birefringence_at_589_nm": 0.625, "abbe_number": 3.4, "onset_of_direct_absorption_at_1_per_μm_eV": 2.84, "onset_above_band_gap_eV": 0.01, "onset_of_direct_absorption_at_10_per_μm_eV": 2.84, "direct_absorption_at_589_nm_per_μm": 0, "efficiency_of_an_ideal_solar_cell_0.5_μm_thick_by_direct_absorption_percent": 6.5}, "structure": {"cell": {"a": 10.592, "c": 8.427}, "sites": [["Ag", "2a", 0, 0, 0.25], ["Ca", "6h", 0.1641, 0.4334, 0.25], ["Hf", "6h", 0.4154, 0.2775, 0.25], ["F", "2b", 0, 0, 0], ["F", "2c", "1/3", "2/3", 0.25], ["F", "6h", 0.0331, 0.7998, 0.25], ["F", "6h", 0.0589, 0.5873, 0.25], ["F", "6h", 0.2823, 0.0575, 0.25], ["F", "6h", 0.5507, 0.1845, 0.25], ["F", "12i", 0.1446, 0.4259, 0.5143]], "relaxed_in": "r²SCAN", "starting_structure": "a calculated one from the Materials Project"}, "ground_state": {"method": "r²SCAN", "program": "dft", "energy_above_hull_meV_per_atom": 13, "magnetic_order": "antiferromagnetic"}, "notes_on_the_results": {"notes": ["Every transition is moved up by 1.89 eV, which makes the least direct gap 2.84 eV, as in HSE06. That is also its band gap, to within 0.02 eV.", "The transition across r²SCAN's least direct gap, at H, is allowed: its Kane energy 2|p|²/m is 1.31 eV, as a mean over polarisations (0.00 across c and 3.9 along c).", "Some polarisation reaches 1 per μm at 2.84 eV, and at 3.13 eV all of them do, a spread of 0.29 eV. By axis, it is first reached at 3.13 eV across c and 2.84 eV along c.", "Up to 10 eV, the mean ε₂, smoothed by 0.1 eV, has a peak of 4.6 at 2.9 eV.", "The mean indices, the absorption, its onsets and the efficiency are from n and k averaged over the three principal polarisations, whose permittivities are the eigenvalues of the complex tensor. The electronic permittivity is the mean of those eigenvalues in the static limit, and so needn't be the mean index squared.", "Sunlight (AM1.5G) offers 2.9 mA/cm² above the band gap of 2.83 eV, of which a film 500 nm thick on a mirror, with no reflection at its front, absorbs 2.8. With only the radiative loss of a perfect absorber with that gap, a film's efficiency would be 6.5%. That is as uncertain as the absorption near the edge.", "The shift exceeds the gap that it corrects, so the strength of the absorption near the edge is uncertain. Where that absorption is strong, the index is uncertain too, even at long wavelengths. In a magnet one shift for all transitions is crude, and those within an ion's own shell, which colour many such crystals, are missing.", "The remaining notes are on the crystal's structure and ground state.", "Without a U, the gap in r²SCAN of a compound with moments on an open d shell can be several times too narrow."]}, "run_times": {"this_property": ["HSE06 single point with band energies (54 atoms, 2×2×2 k-mesh, bands at 2 k-points, spin-polarised): 1.9 min on 32 vCPUs (Intel Xeon).", "r²SCAN single point with independent-particle optics (54 atoms, 80 k-points, 497 bands, k·p interpolation between the k-points, spin-polarised): 7.7 min on 16 vCPUs (Intel Xeon).", "r²SCAN single point with independent-particle optics (54 atoms, 80 k-points, 1 k-point for the optics, 130 empty bands, spin-polarised): 6.6 min on 16 vCPUs (Intel Xeon).", "Together these used 4.8 vCPU-hours."]}}